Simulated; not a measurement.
{"formula": "Cu2ZnSiSe3S", "space_group": "Cm", "property": "infrared spectrum", "method": {"name": "r²SCAN, from the harmonic vibrations at Γ and the Born charges", "program": "dft", "known_error": "In our tests of r²SCAN on 200 measured infrared and Raman lines of 41 crystals, half of the frequencies were within 1.6% and nine in ten within 7%, soft ones worst, but no intensity was compared with a measurement."}, "notes": ["By symmetry, the optical modes are 12A′ + 9A″, seen in both Raman and infrared spectra.", "Only a few kinds of bond are examined in naming a mode's motion, so it may also stretch others.", "The lines are at their harmonic, transverse frequencies. Stability away from Γ wasn't calculated. Intensities are areas, averaged over directions and for a mole of the formula as it's written. A relative one has the largest as 100. Brackets give the direction of the field that is absorbed. Only the main shares of the kinetic energy are given.", "The remaining notes are on the crystal's structure and ground state.", "r²SCAN puts Cu's and Ag's filled d levels too high, so such a compound's gap is typically 0.6 to 1.1 eV too narrow, and can close."], "caution": "Some of these results are doubtful; see the notes after them.", "values": {"infrared_active_lines": 21, "strongest_line_cm-1": 454, "its_intensity_km_per_mol": 468, "total_intensity_km_per_mol": 1732, "highest_polar_longitudinal_frequency_cm-1": 475, "lines": [{"frequency_cm-1": 68, "symmetry": "A″ (∥ b)", "relative_intensity": 0, "raman_active": true, "kinetic_energy": "Cu 39%, Se 34%, Zn 25%"}, {"frequency_cm-1": 69, "symmetry": "A′ (⊥ b)", "relative_intensity": 0, "raman_active": true, "kinetic_energy": "Zn 35%, Cu 29%, Se 28%"}, {"frequency_cm-1": 79, "symmetry": "A″ (∥ b)", "relative_intensity": 0, "raman_active": true, "kinetic_energy": "Cu 75%, Se 18%"}, {"frequency_cm-1": 103, "symmetry": "A″ (∥ b)", "relative_intensity": 0, "raman_active": true, "kinetic_energy": "Cu 65%, Se 29%"}, {"frequency_cm-1": 106, "symmetry": "A′ (⊥ b)", "relative_intensity": 0, "raman_active": true, "kinetic_energy": "Zn 39%, Cu 26%, Se 26%"}, {"frequency_cm-1": 110, "symmetry": "A′ (⊥ b)", "relative_intensity": 1, "raman_active": true, "kinetic_energy": "Cu 50%, Zn 19%"}, {"frequency_cm-1": 155, "symmetry": "A′ (⊥ b)", "relative_intensity": 10, "raman_active": true, "kinetic_energy": "Cu 63%, Se 29%"}, {"frequency_cm-1": 166, "symmetry": "A″ (∥ b)", "relative_intensity": 15, "raman_active": true, "kinetic_energy": "Cu 36%, Se 34%, Zn 27%"}, {"frequency_cm-1": 175, "symmetry": "A′ (⊥ b)", "relative_intensity": 25, "raman_active": true, "kinetic_energy": "Cu 37%, Se 31%, Zn 27%"}, {"frequency_cm-1": 189, "symmetry": "A″ (∥ b)", "relative_intensity": 0, "raman_active": true, "kinetic_energy": "Se 84%"}, {"frequency_cm-1": 194, "symmetry": "A′ (⊥ b)", "relative_intensity": 2, "raman_active": true, "kinetic_energy": "Se 79%"}, {"frequency_cm-1": 196, "symmetry": "A′ (⊥ b)", "relative_intensity": 1, "raman_active": true, "kinetic_energy": "Se 69%, Cu 24%"}, {"frequency_cm-1": 202, "symmetry": "A″ (∥ b)", "relative_intensity": 24, "raman_active": true, "kinetic_energy": "Se 62%, Zn 29%"}, {"frequency_cm-1": 208, "symmetry": "A″ (∥ b)", "relative_intensity": 0, "raman_active": true, "kinetic_energy": "Se 71%, Cu 24%"}, {"frequency_cm-1": 213, "symmetry": "A′ (⊥ b)", "relative_intensity": 7, "raman_active": true, "kinetic_energy": "Se 72%, Zn 24%"}, {"frequency_cm-1": 263, "symmetry": "A′ (⊥ b)", "relative_intensity": 1, "raman_active": true, "kinetic_energy": "S 41%, Se 34%, Si 19%"}, {"frequency_cm-1": 288, "symmetry": "A′ (⊥ b)", "relative_intensity": 17, "raman_active": true, "kinetic_energy": "S 83%"}, {"frequency_cm-1": 297, "symmetry": "A″ (∥ b)", "relative_intensity": 3, "raman_active": true, "kinetic_energy": "S 82%", "motion": "stretches Cu–S"}, {"frequency_cm-1": 385, "symmetry": "A″ (∥ b)", "relative_intensity": 76, "raman_active": true, "kinetic_energy": "Si 84%, Se 15%"}, {"frequency_cm-1": 397, "symmetry": "A′ (⊥ b)", "relative_intensity": 85, "raman_active": true, "kinetic_energy": "Si 81%"}, {"frequency_cm-1": 454, "symmetry": "A′ (⊥ b)", "relative_intensity": 100, "raman_active": true, "kinetic_energy": "Si 62%, S 36%", "motion": "stretches Si–S"}]}, "structure": {"cell": {"a": 7.674, "b": 7.729, "c": 6.656, "beta": 124.82}, "sites": [["Cu", "4b", 0, 0.235, 0], ["Zn", "2a", 0.4854, 0, 0.4802], ["Si", "2a", 0.9984, 0, 0.4817], ["Se", "2a", 0.6321, 0, 0.2303], ["Se", "4b", 0.1197, 0.2372, 0.736], ["S", "2a", 0.1079, 0, 0.2447]], "relaxed_in": "r²SCAN", "starting_structure": "a calculated one from the Open Quantum Materials Database"}, "ground_state": {"method": "r²SCAN", "program": "dft", "energy_above_hull_meV_per_atom": 10, "magnetic_order": "none"}, "notes_on_the_results": {"notes": ["The second strongest line, at 397 cm⁻¹, is 85% as strong as the strongest, so a small error could make them change places.", "The Born charges, as means over directions and each element's atoms, are 0.78 for Cu, 2.19 for Zn, 2.76 for Si, −1.57 for Se and −1.79 for S. A line's dipole needn't follow from the mean Born charges, since their principal values run from 1.60 to 2.50 for Zn, from −2.42 to −0.94 for Se and from −2.77 to −1.06 for S."]}, "run_times": {"this_property": ["r²SCAN DFPT Γ-point phonons, permittivity and Born charges with their ground state (8 atoms, 128 k-points, 432-point k-mesh for the density and further k-points of its own for the field's response): 1.8 min on 16 vCPUs (AMD EPYC)."]}}